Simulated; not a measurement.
{"formula": "CaP2O6", "space_group": "C2/c", "property": "Bader charges", "method": {"name": "r²SCAN, with Bader's analysis of the density", "program": "our DFT code", "known_error": "In our tests on over 100 crystals, our DFT code's and VASP's mean charges of an element differed by 0.01 e in the median, and by about 0.3 e at most, in perchlorates, where our DFT code's match a calculation with all the electrons."}, "notes": ["Sites are numbered by element in the order of the structure's list, and are given only where an element's atoms differ by 0.05 e or more.", "A Bader charge is not an oxidation state: in a salt it's usually smaller, and in an alloy it also counts how the atoms share the space.", "Our own script averages the atoms' charges, and gives any maximum of the density on a bond between two like atoms of a non-metal or metalloid to those atoms.", "The remaining notes are on the crystal's structure and ground state.", "The gap in r²SCAN is typically 20 to 30% too narrow, by our tests."], "caution": "The crystal's structure or ground state is in some doubt; see the notes after the results.", "values": {"mean_charges_e": {"Ca": 1.68, "P": 3.88, "O": -1.57}, "charges_of_unlike_sites_e": {"O1": -1.57, "O2": -1.55, "O3": -1.6}, "mean_basin_volumes_Å3": {"Ca": 12.2, "P": 2.8, "O": 16.6}}, "structure": {"cell": {"a": 10.426, "b": 9.723, "c": 4.954, "beta": 104.77}, "sites": [["Ca", "4e", 0, 0.1305, 0.25], ["P", "8f", 0.2189, 0.4163, 0.224], ["O", "8f", 0.1328, 0.0698, 0.6929], ["O", "8f", 0.1581, 0.278, 0.2042], ["O", "8f", 0.1589, 0.4935, 0.935]], "relaxed_in": "r²SCAN", "starting_structure": "a calculated one from the Alexandria database"}, "ground_state": {"method": "r²SCAN", "program": "our DFT code", "energy_above_hull_meV_per_atom": 15, "magnetic_order": "none"}, "notes_on_the_results": {"notes": ["The basins leave out 3% of the cell, where the density is under 0.001 electrons per bohr³.", "The remaining notes are on the crystal's structure and ground state.", "The crystal lies 15 meV per atom above another structure of this formula, a measured one (COD 4000621) in space group Cc."]}, "run_times": {"this_property": ["Our DFT code, r²SCAN single point with Bader charges (18 atoms, 168 k-points): 12 s on 16 vCPUs (AMD EPYC)."]}}